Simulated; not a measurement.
{"formula": "MgCd2S3", "space_group": "Imm2", "property": "point defect", "of": {"defect": "Tb on Cd's site"}, "method": {"name": "HSE06 supercell at one k-point, with the atoms held where r²SCAN left them after a search in PBEsol, and corrected for its size, with the 4f electrons of Tb held in the core, as many as Tb³⁺ has", "program": "VASP 6.6.1, with our DFT code for the band gap and the permittivities, and pydefect 0.10.1 for the correction", "known_error": "This sort of defect wasn't checked systematically, but donors' levels deeper than 0.1 eV were 0.3 eV from measured ones on average, and anion vacancies' 0.5 eV; any level at which the 4f shell of Tb gains or loses an electron is missing, and so is any charge that needs one."}, "notes": ["Charges from +1 to −1 were calculated, in a supercell of 48 atoms whose images lie 10.1 Å apart. There, at one mean-value k-point, away from Γ, VASP relaxed ten defect structures with PBEsol, and then, with r²SCAN, the best at each charge that the defect held. A relaxation stops, often at its first step in the second functional, once it is predicted to gain under 4 meV more in the first or 8 meV in the second, and that gain is counted. One that runs out of steps may have up to 50 meV left. The size correction (after Kumagai and Oba) uses a static permittivity of 7.9 to 8.0 by axis.", "Only the nearest neighbours are listed, so longer bonds may be left out.", "The remaining notes are on the crystal's structure and ground state.", "The gap in r²SCAN is typically 20 to 30% too narrow, by our tests."], "caution": "Some of these results are doubtful; see the notes after them.", "values": {"host_band_gap_eV": 2.78, "stable_charges": [1, 0], "transition_levels": [{"charges": "+1/0", "above_valence_band_eV": 2.73, "below_conduction_band_eV": 0.05, "kind": "shallow donor"}]}, "structure": {"cell": {"a": 4.107, "b": 12.308, "c": 5.796}, "sites": [["Mg", "2a", 0, 0, 0], ["Cd", "4d", 0, 0.3347, 0.0031], ["S", "2b", 0, 0.5, 0.2676], ["S", "4d", 0, 0.162, 0.2444]], "relaxed_in": "r²SCAN", "starting_structure": "a calculated one from the Alexandria database"}, "ground_state": {"method": "r²SCAN", "program": "our DFT code", "energy_above_hull_meV_per_atom": 12, "magnetic_order": "none"}, "notes_on_the_results": {"notes": ["VASP then ran HSE06 on two of the defect's structures and on the perfect cell, with the atoms held. Those are the states that were stable in r²SCAN or might become so, and the hybrid hasn't tested any other charge. The valence-band top is the perfect cell's highest level, moved by r²SCAN's step from its k-point to the true top, and the gap of 2.8 eV is HSE06's by our DFT code.", "As the Fermi level rises through the gap, the defect's charge goes from +1 to 0. (+1/0) is shallow: no deeper state of its electron was found, and a hydrogen-like model with a calculated band mass of 0.22 free-electron masses binds it by roughly 0.047 eV. No negative state was found to be stable in the gap.", "Counting from the valence-band top, the study from r²SCAN's energies, in the same gap, has (+1/0) shallow, about 0.047 eV from the conduction-band bottom by a hydrogen-like model.", "At a charge of +1, it has 4 S at 2.62 Å, where Cd had 4 S at 2.54 Å.", "In HSE06 some of the charge is in a band at a charge of 0, so that state is left out.", "The 4f electrons of Tb are held in the core, so any band edge, level or trapping that they would bring is left out. At a charge of −1 the extra electrons spread widely from each of the search's usual starting structures that settled in PBEsol, whose conduction band lies too low. So three distorted starting structures were relaxed again at a k-point where that band lies 0.78 eV higher. The lowest structure that kept those electrons localised was relaxed in r²SCAN at the usual k-point, and kept them there too.", "These further numbers aren't settled. A state at a charge of 0 isn't counted, since some of the charge is in a band. If it is counted, then by HSE06's own states, at +1 and 0, (+1/0) lies 0.52 eV inside the conduction band. The energy of so spread an electron depends on the cell. At its one k-point, the perfect crystal's lowest empty level lies 0.86 eV above the conduction-band bottom, and the electron gains up to 0.11 eV by exchange with itself.", "A shallow level's depth isn't the hybrid's own, since the model takes its mass and permittivity from the study in r²SCAN. HSE06 often makes so wide a gap too narrow, by a few tenths of an eV or, in the widest, by over 2 eV, so levels may lie further from one edge or both than is given, and one just inside the true gap may be missed.", "Another form of this crystal is 5 meV per atom lower, so this one may be unstable to a distortion that this supercell can't hold."]}, "run_times": {"this_property": ["Our DFT code, r²SCAN single point (6 atoms, 64 k-points): 7 s on 4 vCPUs (AMD EPYC).", "Our DFT code, HSE06 single point (6 atoms, 72 k-points): 27 s on 16 vCPUs (AMD EPYC).", "Our DFT code, r²SCAN single point with band energies (6 atoms, 135 k-points, bands at 4 k-points): 7 s on 4 vCPUs (AMD EPYC).", "Our DFT code, r²SCAN DFPT Γ-point phonons, permittivity and Born charges with their ground state (6 atoms, 120 k-points, further k-points of its own for the field's response): 30 s on 16 vCPUs (AMD EPYC).", "pydefect, finite-size charge corrections, 11 runs: 2 to 3 s each on 4 vCPUs, summing to 23 s.", "Its runs, timed or not, include those on the perfect crystal, and the semilocal search for the defect's structures."]}}